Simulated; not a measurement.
{"series": "La on the Si site of amorphous SiO₂ in a stack of amorphous La₂O₃ on amorphous SiO₂, by its depth at interface 1, amorphous La₂O₃ under amorphous SiO₂", "what_changes": "its depth, and with it the local bonds and strain, and the potential of any built-in field, which in a glass is an accident of this small cell", "about": "These values are gathered from the members' own records, and the series may have further members that aren't given here. A pair of members is compared in the methods that have both. The methods disagree on it if two put it in opposite orders, each by more than any stated margin, and it's otherwise too close to tell if one is within that margin. Signs are counted likewise. A percentage is null where the mean size is within the margin. Agreement between methods doesn't show that they're right.", "quantities": [{"quantity": "the formation energy of charge −1, in eV, with atoms exchanged with their elements and the Fermi level at the valence edge of amorphous La₂O₃", "methods_and_checks": ["Plane-wave PAW DFT, with waves that fade out about a cutoff of 510 eV and end at 561, the one k-point (¼, ¼, ¼) and 0.01 eV of Gaussian smearing. The meta-GGA r²SCAN and the screened hybrid HSE06 each relaxed all the atoms, at a fixed lattice. Each cell is a periodic stack of 200 to 350 atoms or so, and a charge's images are corrected for in a model of layered dielectrics. Each charge has the lowest form that a search found near that site with the charge kept at the defect. Where a level lies outside the stack's gap, one of its charges is only metastable, and may lie several eV over a form that gives its carrier to the bands. A layer's band edges are calculated apart, in the same functional on a k-mesh, and lined up by the potential at its inner atoms. They are the bulk material's, and lack a thin layer's confinement, though a monolayer's are those of the lone sheet. A crystal's have r²SCAN's shift from spin–orbit coupling, which nothing else has, and a glass's lie in the tails of its bands. Against 10 measured levels of dangling bonds at Si and SiC under SiO₂, HSE06 was 0.58 eV off on average (28% of the gap). That failed our check, as it did no better between like cases than predicting no change. On Si its +1/0 levels were on average 0.31 eV too low (28%), and its 0/−1 levels 0.13 eV too high (12%). On SiC those of a C adatom over a second-layer C, which may not be the measured centre, were 2.01 eV too high (62%). Against 46 measured levels of main-group defects in bulk crystals, placed in the middle of such stacks' channels, HSE06 gave a value for 43, and was 0.13 eV off on average (7% of the gap). That missed our marks, but beat predicting no change between like cases. Against 24 measured levels of transition metals placed likewise, HSE06 was 0.18 eV off on average (13% of the gap). That passed our check. Against 9 measured levels in insulators, which are less surely assigned, HSE06 gave a value for 7, and was 0.54 eV off on average (8% of the insulator's calculated gap), mostly too low. That missed our marks, but beat predicting no change between like cases. Against 36 measured valence offsets at insulators, HSE06 was 0.73 eV off on average (36% of their size), mostly too low. That missed our marks, but beat predicting no change between like cases. HSE06's isotropic hyperfine couplings were a median of 22% from 9 measured ones. That missed our marks, but beat predicting no change between like cases."], "members": [{"member": "0.6 Å into the amorphous SiO₂ from interface 1, amorphous La₂O₃ under amorphous SiO₂ (at Si107, which was bonded to four O)", "HSE06": 2.43, "HISS": 3.05, "r²SCAN": 1.49}, {"member": "2.7 Å into the amorphous SiO₂ from interface 1, amorphous La₂O₃ under amorphous SiO₂ (at Si125, which was bonded to four O)", "note": "In HSE06 these atoms have left their sites in the clean stack, by up to 1.7 Å: in charge −1, O64 and O186. The energies and levels of such a charge include that rearrangement. In HSE06's charge −1 the stack has rebonded well beyond the defect, and an atom over 5 Å away has moved by over 1 Å. Its energy and levels include that rearrangement. In HSE06's charge −1 the atoms that have moved or rebonded reach nearly or right across the cell, so that form may need its own periodic images. ", "HSE06": 2.08, "HISS": 2.7, "r²SCAN": 1.12}, {"member": "3.0 Å into the amorphous SiO₂ from interface 1, amorphous La₂O₃ under amorphous SiO₂ (at Si124, which was bonded to four O)", "note": "In charge −1 the atoms ended in different forms in HSE06 and r²SCAN, so part of their difference is one of structure. In HSE06's charge −1 the stack has rebonded well beyond the defect, and an atom over 5 Å away has moved by over 1 Å. Its energy and levels include that rearrangement. In HSE06's charge −1 the atoms that have moved or rebonded reach nearly or right across the cell, so that form may need its own periodic images. ", "HSE06": 1.24, "HISS": 1.72, "r²SCAN": 0.38}, {"member": "6.1 Å into the amorphous SiO₂ from interface 1, amorphous La₂O₃ under amorphous SiO₂ (at Si97, which was bonded to four O)", "note": "In charge −1 the atoms ended in different forms in HSE06 and r²SCAN, so part of their difference is one of structure.", "HSE06": 2.49, "HISS": 3.1, "r²SCAN": 1.69}], "agreement": {"margin": 0.05, "all methods": {"on_each_member's_sign": {"agree": 4, "disagree": 0}, "on_each_pair's_order": {"agree": 5, "disagree": 0, "too_close_to_tell": 1}}, "HISS against HSE06": {"on_each_member's_sign": {"agree": 4, "disagree": 0}, "on_each_pair's_order": {"agree": 5, "disagree": 0, "too_close_to_tell": 1}, "mean_difference": 0.582, "mean_absolute_difference_as_percent_of_the_mean_size": 28.3, "mean_absolute_difference_in_changes_between_members_as_percent_of_their_mean_size": 10.5}, "r²SCAN against HSE06": {"on_each_member's_sign": {"agree": 4, "disagree": 0}, "on_each_pair's_order": {"agree": 6, "disagree": 0}, "mean_difference": -0.89, "mean_absolute_difference_as_percent_of_the_mean_size": 43.2, "mean_absolute_difference_in_changes_between_members_as_percent_of_their_mean_size": 13.7}}}]}